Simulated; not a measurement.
{"fragment": "CH3CHO", "formula": "C2H4O", "face": "W(110)", "about": "Part of a network of reactions for the thermal atomic layer deposition of W on itself. The slab was cut from the crystal at rev-vdW-DF2's lattice (a = 3.172 Å), and is 6.7 Å thick, with its lowest 50% of atoms held. In rev-vdW-DF2's tests of this slab with Cl, CO and an adatom, a finer k-mesh than the energies' moved an energy of adsorption by up to 0.04 eV (2.1%), a wider cell (where the site was the same) by 0.010 eV (0.5%), and more held layers by 0.02 eV (0.8%), where the percentages are of those energies' mean size.", "method": "Plane-wave PAW DFT. rev-vdW-DF2 made the structures and vibrations, from starts that learned potentials proposed, and r²SCAN+rVV10, optB88-vdW and RPBE are single points on those structures. optB88-vdW is close kin to rev-vdW-DF2, so their agreement shows little, and RPBE has no dispersion, so it binds large fragments too weakly. A star marks what is adsorbed. Each fragment is alone in its cell on a clean face, where a film that grows is crowded and rough. Energies are electronic, with no zero-point energy unless they say so. The slab is W64, with its lowest 32 atoms held, in a cell of 1.14 nm² by 25 Å, with a dipole correction. Its k-mesh is 3×3 for structures and 3×3 for energies, which are extrapolated from a Gaussian smearing of 0.2 eV. Each energy had a search for lower electronic states. rev-vdW-DF2's also tested for a magnet, and the other methods have spin only where it found one. Free molecules and solids were relaxed in rev-vdW-DF2 too, in cells and meshes of their own, and each method has one cutoff for them and the slab. Atoms count as bonded within 1.22 times the sum of their covalent radii plus 0.1 Å, and hollows of different stacking aren't told apart. Wavenumbers are with the slab held still, so by the reduced mass the stretch of a bond to one of its atoms is too low, by up to about half where that atom is much the lighter.", "search": "The learned potential PET-MAD relaxed 112 starts, which were made by docking it at random sites. It then tried 64 changes to the lowest. Another learned potential relaxed 144 more starts. DFT relaxed 5 of the proposed structures.", "known_errors": ["Against 9 binding energies of H, O and small molecules on Ru, Rh and Ir, derived from measurements, the mean absolute error was 0.33 eV (29% of the mean size) in rev-vdW-DF2, 0.49 (43%) in r²SCAN+rVV10, 0.33 (29%) in optB88-vdW and 0.29 (25%) in RPBE. In rev-vdW-DF2, all of them were too strong. RPBE's error is mostly that of NH₃ and two alkanes, which it binds too weakly or not at all. In rev-vdW-DF2, 7 differences between them of over 0.2 eV (0.61 on average) were 25% off, and 100% had the right sign. So rev-vdW-DF2 missed our pass mark (0.2 eV and 25%, with differences under 50% off and 85% right in sign). Trends between faces are barely tested. No measured case had a halogen, a precursor or a large ligand, or was on Mo or a compound.", "A random 75 early fragments were searched again, about three times as hard and from another seed. In rev-vdW-DF2 that found a state over 0.1 eV lower (3% of a mean formation energy) in 6 of them, by at most 0.8 eV. The larger ones among them had had about 50 to 65 starts on PET-MAD, where later ones have 112."], "adsorption_energy_eV": {"reaction": "CH3CHO(g) → CH3CHO*", "rev-vdW-DF2": -2.22, "r²SCAN+rVV10": -2.58, "optB88-vdW": -2.15, "RPBE": -1.23, "range": "1.35 eV, 66% of their mean size (0.43 eV without RPBE)", "signs": "agree"}, "formation_energy_eV": {"reaction": "2 CH4(g) + H2O(g) → CH3CHO* + 3 H2(g)", "rev-vdW-DF2": 0.33, "r²SCAN+rVV10": 0.29, "optB88-vdW": 0.34, "RPBE": 1.47, "range": "1.18 eV, 194% of their mean size (0.05 eV without RPBE)", "signs": "agree"}, "desorption": {"about": "Whole, by detailed balance with an ideal gas, assuming that every collision sticks with no barrier, on 15 sites a nm². It may react sooner. The adsorbate's atoms vibrate harmonically on a rigid slab, with imaginary modes and those under 50 cm⁻¹ raised to that, which understates the entropy of what is loosely bound.", "°C": [200, 300, 400], "rev-vdW-DF2_zero_point_change_on_adsorbing_eV": 0.01, "free_energy_of_adsorption_at_10_Pa_eV": {"rev-vdW-DF2": [-0.88, -0.61, -0.33], "r²SCAN+rVV10": [-1.24, -0.97, -0.7], "optB88-vdW": [-0.81, -0.54, -0.26], "RPBE": [0.1, 0.38, 0.65]}, "log10_rate_constant_per_s": {"rev-vdW-DF2": [-5.3, -1.3, 1.5], "r²SCAN+rVV10": [-9.2, -4.5, -1.2], "optB88-vdW": [-4.6, -0.7, 2.0], "RPBE": [5.2, 7.4, 8.9], "range": [14.4, 11.9, 10.1], "range_without_RPBE": [4.6, 3.8, 3.2]}}, "in_rev-vdW-DF2": {"bonded": "C to 3 W; H to 1 W; O to 2 W", "bonds_to_the_slab_Å": {"C5–W(s)": [2.3, 2.45, 2.6], "H6–W(s)": [1.98], "O7–W(s)": [2.08, 2.22]}, "own_bonds_Å": {"C1–H2": 1.1, "C1–H3": 1.1, "C1–H4": 1.1, "C1–C5": 1.52, "C5–H6": 1.18, "C5–O7": 1.46}, "bader_charge_e": -1.01, "bader_charges_e": {"C1": 0.03, "H2": 0.03, "H3": 0.03, "H4": 0.03, "C5": -0.03, "H6": -0.04, "O7": -1.05}, "work_function_eV": {"clean": 5.02, "with_it": 4.61}, "d_band_centre_of_the_bonded_atoms_when_clean_eV": 0.0, "largest_move_of_a_slab_atom_Å": 0.09, "wavenumbers_cm-1": "122 136 181 205 235 339 426 514 738 971 988 1060 1066 1345 1407 1423 1429 2129 2922 2997 3027", "poses_and_their_eV_above_it_on_the_structures_mesh": [["C to 3 W; H to 1 W; O to 2 W", 0.0], ["C to 3 W; H to 1 W; O to 2 W", 0.04], ["C to 2 W; H to 1 W; O to 2 W", 0.05], ["C to 1 W; O to 3 W", 0.16], ["C to 2 W; H to 1 W; O to 2 W", 0.23]], "structure_Å": "C1 0.00 0.00 3.06; H2 0.46 -0.53 3.91; H3 -1.09 -0.03 3.18; H4 0.33 1.05 3.09; C5 0.41 -0.66 1.75; H6 0.13 -1.79 1.94; O7 1.87 -0.68 1.64; W(s) -0.07 -2.06 -0.01; W(s) -0.87 0.56 0.06; W(s) 1.86 0.65 0.04; W(s) 2.76 -1.98 0.08"}, "run_times": ["a search for a fragment's poses with the learned potential PET-MAD (71 atoms): 250 s on 16 vCPUs (Intel Xeon).", "relaxations with a learned potential, and not DFT (71 atoms): 18 s on one shared H100.", "rev-vdW-DF2 relaxation of a slab, 6 runs (64 to 71 atoms): 78 to 820 s each on 16 vCPUs (AMD EPYC, Intel Xeon).", "rev-vdW-DF2 single point on a slab, with a search for lower electronic states, 3 runs (64 to 71 atoms): 122 to 384 s each on 16 vCPUs (AMD EPYC, Intel Xeon).", "r²SCAN+rVV10 single point on a slab, with a search for lower electronic states, 2 runs (64 to 71 atoms): 151 to 164 s each on 16 vCPUs (AMD EPYC).", "optB88-vdW single point on a slab, with a search for lower electronic states, 2 runs (64 to 71 atoms): 45 to 54 s each on 16 vCPUs (AMD EPYC).", "RPBE single point on a slab, with a search for lower electronic states, 2 runs (64 to 71 atoms): 29 to 181 s each on 16 vCPUs (AMD EPYC, Intel Xeon).", "rev-vdW-DF2 force constants of an adsorbate by finite differences in the DFT code, 2 runs (71 atoms): 436 to 1,706 s each on 16 vCPUs (AMD EPYC)."]}